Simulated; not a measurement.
{"material": "amorphous Si₂Ta₂O₉ on GaAs", "family": "amorphous insulators on silicon, germanium and other cubic channels", "design": {"channel": "GaAs", "host": "Si", "guest": "Ta", "share": 0.5, "nitrogen": 0}, "what": "one periodic stack of amorphous Si₂Ta₂O₉ and GaAs(001), with two interfaces", "formula": "Ga48Ta20As40O102Si20", "method": "A stack is periodic, with two abrupt interfaces on GaAs(001), and has no native oxide, interlayer, hydrogen or fixed charge. Both of the channel's faces end in Ga. The insulator has just enough extra anions to take the electrons of the faces' cut bonds. The insulator was melted and quenched between the faces by the learned potential PET-MAD, with every mass set to 25 u, under restraints that keep the channel whole, its back bonds free of anions, the anions apart and the film unpolarised. Then r²SCAN relaxed it for up to about eight steps at one k-point, with the channel's inner planes held, and lined up the two sides by the potentials at their atoms. The insulator's edges are medians over 6 cells of the glass alone, which PET-MAD quenched and r²SCAN relaxed. They are from PBE0 with 1/ε∞ of exact exchange, in one snapshot of PET-MAD's zero-point and 300 K vibrations. The channel's edges are HSE06's at r²SCAN's lattice, with the valence edge raised as spin–orbit coupling raises r²SCAN's. The code is our DFT code, but for the channel's lattice and spin–orbit shift and the glass's ε∞, which are VASP's.", "check_against_measurements": {"summary": "This method failed its check, against internal photoemission from one group on 12 channels and photoemission from seven groups on silicon. Between channels, a change in the insulator's conduction edge over the channel's valence edge was 0.68 eV off (root mean square), where 0.5 was allowed and predicting no change gives 0.70. A change of insulator was 0.69 eV off for electrons, against 0.64, and 0.87 for holes, against 0.92. Without silica, both were about twice as far off as predicting no change. Against internal photoemission, the conduction edges of insulators other than silica lay 0.5 eV too low on silicon, on average, and 0.5 eV too high on germanium. Barriers for holes were 0.7 eV too high on average, and Al₂O₃'s and HfO₂'s on silicon 0.9 to 2.3 eV too high. Nine of the alloy channels weren't compared, SiGe among them. The channel's gap, which the barrier for electrons subtracts, is unchecked, as are the density, the permittivity and the bonds.", "properties": {}}, "caveats": ["The potential feels no long-range field, and it sets where the ions near the interface end up, and so the interface's dipole. Melting eight pairs again in r²SCAN moved their mean barriers by up to 0.7 eV, and the standard errors leave that out.", "A stack has a gap if r²SCAN gives it over 0.3 eV at its one k-point. The others are averaged in, and the mean is unsound if they are the majority.", "By our own rule, a cell is partly crystallised if its cations' strongest Bragg peak is over half a perfect crystal's. Glassy ones have 0.15 to 0.4 of it, and some lie between.", "The hybrid's gaps of these glasses can miss those of real films by about 2 eV either way. Silica's is 9.9 eV against a measured 8.9 (Afanas'ev and Stesmans, 2000)."], "this_stack": {"electron_barrier_ev": 1.028, "hole_barrier_ev": 4.497, "r2scan_gap_at_one_k_point_ev": 1.261}, "mean_of_all_stacks": {"electron_barrier_ev": 1.597, "hole_barrier_ev": 3.928, "percent_with_a_gap": 100.0}, "partly_crystallised": false, "strongest_bragg_peak_of_the_cations": 0.192, "mean_atom_of_the_channel_faces": {"bonds_to_insulator_anions": 2.062, "bonds_to_insulator_cations": 0.062, "bonds_along_the_face": 0.0, "share_with_under_four_bonds": 0.0}, "largest_force_left_ev_angstrom": 0.101, "quench_ps": 13.8, "structure_from_learned_potential": {"lattice_angstrom": [[11.336, 0.0, 0.0], [0.0, 11.336, 0.0], [0.0, 0.0, 34.416]], "sites_fractional": [["Ga", 0.023, 0.0053, 0.4153], ["Ga", 0.3046, 0.2739, 0.4128], ["Ga", 0.9684, 0.4914, 0.4184], ["Ga", 0.2647, 0.7939, 0.4163], ["Ga", 0.4959, 0.0134, 0.4044], ["Ga", 0.7079, 0.2248, 0.4127], ["Ga", 0.5028, 0.4939, 0.4091], ["Ga", 0.7026, 0.7064, 0.4125], ["As", 0.1298, 0.3812, 0.3809], ["As", 0.3735, 0.1336, 0.3632], ["As", 0.1221, 0.8744, 0.3695], ["As", 0.3668, 0.6325, 0.3759], ["As", 0.6265, 0.3717, 0.3672], ["As", 0.8728, 0.1209, 0.3784], ["As", 0.621, 0.8693, 0.3728], ["As", 0.8649, 0.619, 0.3708], ["Ga", 0.0018, 0.2515, 0.3351], ["Ga", 0.2453, 0.9985, 0.328], ["Ga", 0.9948, 0.7435, 0.3305], ["Ga", 0.2444, 0.5048, 0.3333], ["Ga", 0.5039, 0.2537, 0.3261], ["Ga", 0.7521, 0.9973, 0.3324], ["Ga", 0.4953, 0.7477, 0.331], ["Ga", 0.7517, 0.4978, 0.328], ["As", 0.125, 0.125, 0.2882], ["As", 0.375, 0.375, 0.2882], ["As", 0.125, 0.625, 0.2882], ["As", 0.375, 0.875, 0.2882], ["As", 0.625, 0.125, 0.2882], ["As", 0.875, 0.375, 0.2882], ["As", 0.625, 0.625, 0.2882], ["As", 0.875, 0.875, 0.2882], ["Ga", 0.0, 0.0, 0.247], ["Ga", 0.25, 0.25, 0.247], ["Ga", 0.0, 0.5, 0.247], ["Ga", 0.25, 0.75, 0.247], ["Ga", 0.5, 0.0, 0.247], ["Ga", 0.75, 0.25, 0.247], ["Ga", 0.5, 0.5, 0.247], ["Ga", 0.75, 0.75, 0.247], ["As", 0.125, 0.375, 0.2059], ["As", 0.375, 0.125, 0.2059], ["As", 0.125, 0.875, 0.2059], ["As", 0.375, 0.625, 0.2059], ["As", 0.625, 0.375, 0.2059], ["As", 0.875, 0.125, 0.2059], ["As", 0.625, 0.875, 0.2059], ["As", 0.875, 0.625, 0.2059], ["Ga", 0.0, 0.25, 0.1647], ["Ga", 0.25, 0.0, 0.1647], ["Ga", 0.0, 0.75, 0.1647], ["Ga", 0.25, 0.5, 0.1647], ["Ga", 0.5, 0.25, 0.1647], ["Ga", 0.75, 0.0, 0.1647], ["Ga", 0.5, 0.75, 0.1647], ["Ga", 0.75, 0.5, 0.1647], ["As", 0.125, 0.125, 0.1235], ["As", 0.375, 0.375, 0.1235], ["As", 0.125, 0.625, 0.1235], ["As", 0.375, 0.875, 0.1235], ["As", 0.625, 0.125, 0.1235], ["As", 0.875, 0.375, 0.1235], ["As", 0.625, 0.625, 0.1235], ["As", 0.875, 0.875, 0.1235], ["Ga", 0.9969, 0.0005, 0.0833], ["Ga", 0.2589, 0.2484, 0.0784], ["Ga", 0.9995, 0.4981, 0.0797], ["Ga", 0.2507, 0.7513, 0.0853], ["Ga", 0.5018, 0.9989, 0.0826], ["Ga", 0.7515, 0.2514, 0.0812], ["Ga", 0.4959, 0.4986, 0.0827], ["Ga", 0.7476, 0.7567, 0.0854], ["As", 0.1324, 0.373, 0.0364], ["As", 0.3913, 0.1163, 0.0358], ["As", 0.1293, 0.8772, 0.0458], ["As", 0.3744, 0.6329, 0.0436], ["As", 0.6173, 0.3723, 0.0407], ["As", 0.8788, 0.1237, 0.041], ["As", 0.6516, 0.8996, 0.0447], ["As", 0.861, 0.6337, 0.0435], ["Ga", 0.0251, 0.2149, 0.9983], ["Ga", 0.2316, 0.0101, 0.0001], ["Ga", 0.0169, 0.735, 0.0084], ["Ga", 0.2236, 0.5414, 0.9986], ["Ga", 0.5516, 0.2135, 0.9941], ["Ga", 0.7701, 0.0261, 0.9865], ["Ga", 0.5341, 0.7568, 0.0155], ["Ga", 0.7148, 0.5239, 0.0031], ["O", 0.8342, 0.3343, 0.7338], ["Si", 0.9666, 0.7046, 0.7874], ["O", 0.8277, 0.8434, 0.8905], ["O", 0.1106, 0.8143, 0.8923], ["Si", 0.8382, 0.3789, 0.5597], ["O", 0.1437, 0.1262, 0.9801], ["Si", 0.1565, 0.3496, 0.8941], ["O", 0.8609, 0.34, 0.5153], ["O", 0.1527, 0.6584, 0.7121], ["Ta", 0.8252, 0.6496, 0.5768], ["O", 0.8413, 0.4545, 0.9752], ["Ta", 0.3837, 0.2107, 0.6292], ["O", 0.6561, 0.6718, 0.5736], ["O", 0.2395, 0.1318, 0.6487], ["O", 0.7873, 0.742, 0.4552], ["O", 0.3882, 0.1478, 0.5784], ["Si", 0.7948, 0.3834, 0.4755], ["O", 0.1261, 0.9322, 0.6965], ["O", 0.924, 0.6734, 0.9283], ["Ta", 0.2422, 0.3747, 0.8022], ["O", 0.6472, 0.4026, 0.9439], ["Si", 0.509, 0.4426, 0.8414], ["O", 0.3686, 0.7316, 0.8988], ["O", 0.273, 0.5039, 0.7676], ["O", 0.494, 0.1188, 0.6509], ["Si", 0.7364, 0.2856, 0.8378], ["Si", 0.845, 0.6356, 0.4791], ["Ta", 0.9896, 0.958, 0.7322], ["O", 0.9027, 0.7865, 0.5935], ["Ta", 0.9142, 0.4143, 0.7743], ["O", 0.3215, 0.8, 0.7572], ["O", 0.9278, 0.2449, 0.9557], ["O", 0.083, 0.0781, 0.8345], ["Ta", 0.9598, 0.8631, 0.9238], ["O", 0.9072, 0.5802, 0.7719], ["Si", 0.8455, 0.0317, 0.651], ["O", 0.8921, 0.9237, 0.9688], ["O", 0.1058, 0.6801, 0.7944], ["O", 0.6945, 0.3975, 0.5693], ["O", 0.9609, 0.8128, 0.7561], ["O", 0.4476, 0.0012, 0.7572], ["Si", 0.0953, 0.098, 0.8814], ["O", 0.8428, 0.2646, 0.5897], ["O", 0.2803, 0.6492, 0.959], ["O", 0.7341, 0.1701, 0.8103], ["O", 0.3848, 0.3429, 0.6716], ["O", 0.1069, 0.4536, 0.9222], ["Ta", 0.1074, 0.8817, 0.497], ["O", 0.6804, 0.2954, 0.4653], ["O", 0.9441, 0.0153, 0.618], ["O", 0.8554, 0.6813, 0.524], ["Ta", 0.5246, 0.4118, 0.6547], ["Si", 0.6974, 0.2762, 0.5953], ["O", 0.3586, 0.948, 0.4333], ["O", 0.4827, 0.8127, 0.9638], ["O", 0.6661, 0.9497, 0.9553], ["O", 0.9023, 0.7413, 0.8266], ["O", 0.6154, 0.3948, 0.7027], ["Ta", 0.556, 0.9422, 0.6411], ["Si", 0.8022, 0.8272, 0.8452], ["O", 0.993, 0.9273, 0.4614], ["Ta", 0.2261, 0.9679, 0.6548], ["O", 0.6729, 0.305, 0.6428], ["Ta", 0.0178, 0.9058, 0.5801], ["O", 0.2693, 0.9177, 0.9568], ["O", 0.4342, 0.3597, 0.4347], ["O", 0.8905, 0.9546, 0.6887], ["O", 0.2308, 0.0691, 0.8931], ["Si", 0.5762, 0.018, 0.7367], ["O", 0.1744, 0.4093, 0.85], ["O", 0.8784, 0.0567, 0.7604], ["O", 0.6281, 0.1661, 0.5785], ["O", 0.0027, 0.0163, 0.9047], ["O", 0.758, 0.5186, 0.4825], ["O", 0.4536, 0.1595, 0.8652], ["O", 0.5728, 0.6408, 0.9042], ["O", 0.3994, 0.3817, 0.8181], ["O", 0.7027, 0.1841, 0.9718], ["O", 0.0881, 0.7913, 0.5433], ["O", 0.4472, 0.836, 0.818], ["O", 0.6001, 0.6326, 0.9846], ["O", 0.3441, 0.1742, 0.4597], ["O", 0.2345, 0.2114, 0.7943], ["Si", 0.5106, 0.3888, 0.9316], ["O", 0.4905, 0.4105, 0.8865], ["Si", 0.7739, 0.0439, 0.7923], ["O", 0.0639, 0.5806, 0.988], ["O", 0.5894, 0.6085, 0.4301], ["Ta", 0.4649, 0.6479, 0.9426], ["O", 0.0688, 0.3806, 0.777], ["O", 0.4336, 0.4859, 0.9551], ["O", 0.814, 0.9567, 0.8266], ["O", 0.5181, 0.1043, 0.5146], ["O", 0.0686, 0.238, 0.8888], ["O", 0.1049, 0.051, 0.759], ["O", 0.1631, 0.9071, 0.6096], ["Si", 0.1744, 0.0798, 0.7986], ["O", 0.4844, 0.3438, 0.5148], ["Ta", 0.2268, 0.7889, 0.9291], ["O", 0.6765, 0.7636, 0.8376], ["O", 0.7486, 0.2506, 0.8834], ["Ta", 0.9619, 0.5244, 0.9415], ["O", 0.8281, 0.1621, 0.6722], ["O", 0.7165, 0.9927, 0.6363], ["O", 0.9034, 0.4986, 0.5736], ["O", 0.4836, 0.3372, 0.6077], ["Ta", 0.7937, 0.3113, 0.9341], ["O", 0.5848, 0.7817, 0.6378], ["O", 0.5236, 0.9707, 0.5862], ["Si", 0.2724, 0.0487, 0.4552], ["O", 0.0199, 0.9999, 0.5378], ["O", 0.6649, 0.9789, 0.7711], ["O", 0.0781, 0.7946, 0.962], ["O", 0.7629, 0.6163, 0.6316], ["O", 0.5291, 0.5672, 0.637], ["O", 0.2808, 0.302, 0.9092], ["O", 0.624, 0.1555, 0.7255], ["Ta", 0.5227, 0.7455, 0.8573], ["Ta", 0.7202, 0.2619, 0.699], ["Si", 0.5428, 0.925, 0.9365], ["Ta", 0.5069, 0.2413, 0.4787], ["O", 0.8765, 0.4308, 0.9045], ["O", 0.1603, 0.0881, 0.4292], ["O", 0.5834, 0.1262, 0.4309], ["O", 0.3769, 0.9137, 0.6569], ["O", 0.9696, 0.5878, 0.4615], ["O", 0.5008, 0.5847, 0.8352], ["O", 0.4543, 0.0353, 0.9386], ["O", 0.2732, 0.9799, 0.8053], ["O", 0.5813, 0.945, 0.6977], ["O", 0.5494, 0.8748, 0.8925], ["O", 0.8744, 0.3659, 0.4369], ["O", 0.8537, 0.3602, 0.8209], ["O", 0.6311, 0.3782, 0.8284], ["O", 0.4712, 0.2593, 0.9474], ["Si", 0.6305, 0.6577, 0.6205], ["Ta", 0.3716, 0.1525, 0.9075], ["Si", 0.5143, 0.0939, 0.5615], ["O", 0.2312, 0.9968, 0.4969], ["Ta", 0.2248, 0.6617, 0.7561], ["Si", 0.3761, 0.9065, 0.7839], ["O", 0.1951, 0.7817, 0.4639]]}, "structure_after_r2scan": {"lattice_angstrom": [[11.336, 0.0, 0.0], [0.0, 11.336, 0.0], [0.0, 0.0, 34.416]], "sites_fractional": [["Ga", 0.0207, 0.005, 0.4118], ["Ga", 0.301, 0.2741, 0.4107], ["Ga", 0.9667, 0.4873, 0.4177], ["Ga", 0.2657, 0.7946, 0.4142], ["Ga", 0.4933, 0.0132, 0.4031], ["Ga", 0.7067, 0.2228, 0.4115], ["Ga", 0.5015, 0.4949, 0.4076], ["Ga", 0.7031, 0.7068, 0.4118], ["As", 0.1281, 0.3804, 0.3803], ["As", 0.3716, 0.1338, 0.3622], ["As", 0.1216, 0.8721, 0.3678], ["As", 0.3646, 0.6322, 0.375], ["As", 0.6264, 0.3711, 0.367], ["As", 0.8703, 0.1211, 0.377], ["As", 0.6205, 0.8694, 0.3726], ["As", 0.8646, 0.6181, 0.3707], ["Ga", 0.0009, 0.2512, 0.3343], ["Ga", 0.2447, 0.9976, 0.3274], ["Ga", 0.9935, 0.7416, 0.3298], ["Ga", 0.2433, 0.5033, 0.3326], ["Ga", 0.5039, 0.2536, 0.3258], ["Ga", 0.7503, 0.9967, 0.3316], ["Ga", 0.4953, 0.7472, 0.3306], ["Ga", 0.7511, 0.4977, 0.3278], ["As", 0.125, 0.125, 0.2882], ["As", 0.375, 0.375, 0.2882], ["As", 0.125, 0.625, 0.2882], ["As", 0.375, 0.875, 0.2882], ["As", 0.625, 0.125, 0.2882], ["As", 0.875, 0.375, 0.2882], ["As", 0.625, 0.625, 0.2882], ["As", 0.875, 0.875, 0.2882], ["Ga", 0.0, 0.0, 0.247], ["Ga", 0.25, 0.25, 0.247], ["Ga", 0.0, 0.5, 0.247], ["Ga", 0.25, 0.75, 0.247], ["Ga", 0.5, 0.0, 0.247], ["Ga", 0.75, 0.25, 0.247], ["Ga", 0.5, 0.5, 0.247], ["Ga", 0.75, 0.75, 0.247], ["As", 0.125, 0.375, 0.2059], ["As", 0.375, 0.125, 0.2059], ["As", 0.125, 0.875, 0.2059], ["As", 0.375, 0.625, 0.2059], ["As", 0.625, 0.375, 0.2059], ["As", 0.875, 0.125, 0.2059], ["As", 0.625, 0.875, 0.2059], ["As", 0.875, 0.625, 0.2059], ["Ga", 0.0, 0.25, 0.1647], ["Ga", 0.25, 0.0, 0.1647], ["Ga", 0.0, 0.75, 0.1647], ["Ga", 0.25, 0.5, 0.1647], ["Ga", 0.5, 0.25, 0.1647], ["Ga", 0.75, 0.0, 0.1647], ["Ga", 0.5, 0.75, 0.1647], ["Ga", 0.75, 0.5, 0.1647], ["As", 0.125, 0.125, 0.1235], ["As", 0.375, 0.375, 0.1235], ["As", 0.125, 0.625, 0.1235], ["As", 0.375, 0.875, 0.1235], ["As", 0.625, 0.125, 0.1235], ["As", 0.875, 0.375, 0.1235], ["As", 0.625, 0.625, 0.1235], ["As", 0.875, 0.875, 0.1235], ["Ga", 0.9979, 0.9991, 0.0828], ["Ga", 0.2594, 0.2477, 0.0782], ["Ga", 0.0011, 0.4963, 0.0797], ["Ga", 0.2509, 0.7515, 0.0848], ["Ga", 0.5027, 0.998, 0.082], ["Ga", 0.752, 0.2502, 0.0809], ["Ga", 0.4973, 0.4971, 0.0823], ["Ga", 0.7482, 0.756, 0.0847], ["As", 0.1322, 0.3717, 0.0353], ["As", 0.392, 0.1164, 0.0343], ["As", 0.1297, 0.8755, 0.0439], ["As", 0.3748, 0.6317, 0.0427], ["As", 0.6188, 0.3707, 0.0392], ["As", 0.879, 0.1222, 0.0397], ["As", 0.6527, 0.8987, 0.0434], ["As", 0.8639, 0.632, 0.0424], ["Ga", 0.026, 0.2146, 0.9971], ["Ga", 0.2317, 0.0109, 0.9987], ["Ga", 0.0194, 0.7315, 0.0061], ["Ga", 0.2257, 0.54, 0.9978], ["Ga", 0.5532, 0.2139, 0.9921], ["Ga", 0.7726, 0.0268, 0.9844], ["Ga", 0.5335, 0.7558, 0.0146], ["Ga", 0.7189, 0.5232, 0.0026], ["O", 0.832, 0.335, 0.7308], ["Si", 0.9645, 0.7, 0.7835], ["O", 0.8306, 0.8382, 0.8877], ["O", 0.1157, 0.8144, 0.8901], ["Si", 0.8264, 0.3766, 0.56], ["O", 0.1415, 0.1237, 0.9774], ["Si", 0.1566, 0.3464, 0.8904], ["O", 0.8532, 0.3391, 0.5155], ["O", 0.1646, 0.6593, 0.7078], ["Ta", 0.8236, 0.6447, 0.5762], ["O", 0.8408, 0.4552, 0.9722], ["Ta", 0.3774, 0.2195, 0.6253], ["O", 0.6551, 0.6746, 0.5714], ["O", 0.2364, 0.1397, 0.6445], ["O", 0.7861, 0.7403, 0.4553], ["O", 0.3814, 0.1632, 0.5742], ["Si", 0.7914, 0.3804, 0.4748], ["O", 0.1108, 0.937, 0.6891], ["O", 0.928, 0.6707, 0.9247], ["Ta", 0.2451, 0.3665, 0.798], ["O", 0.647, 0.3998, 0.9406], ["Si", 0.5098, 0.4353, 0.8386], ["O", 0.3726, 0.7288, 0.8968], ["O", 0.2731, 0.4984, 0.7639], ["O", 0.4847, 0.1256, 0.6473], ["Si", 0.7373, 0.2797, 0.8356], ["Si", 0.8423, 0.6313, 0.4782], ["Ta", 0.9826, 0.9525, 0.7287], ["O", 0.9018, 0.7812, 0.5924], ["Ta", 0.9161, 0.4088, 0.7719], ["O", 0.3268, 0.7949, 0.7561], ["O", 0.9304, 0.2479, 0.9539], ["O", 0.0825, 0.0783, 0.8301], ["Ta", 0.9631, 0.8615, 0.9208], ["O", 0.9071, 0.5745, 0.7686], ["Si", 0.8344, 0.0303, 0.6486], ["O", 0.8941, 0.9268, 0.9645], ["O", 0.1048, 0.6793, 0.7892], ["O", 0.6845, 0.4109, 0.567], ["O", 0.9528, 0.8055, 0.7511], ["O", 0.4504, 0.9963, 0.7573], ["Si", 0.0944, 0.0963, 0.8773], ["O", 0.8155, 0.2652, 0.5895], ["O", 0.2831, 0.6481, 0.9575], ["O", 0.7327, 0.1634, 0.8079], ["O", 0.3754, 0.3577, 0.6622], ["O", 0.1068, 0.4534, 0.9167], ["Ta", 0.1018, 0.8778, 0.4933], ["O", 0.6767, 0.2939, 0.4641], ["O", 0.9346, 0.0138, 0.6162], ["O", 0.8543, 0.673, 0.5236], ["Ta", 0.5265, 0.4188, 0.6543], ["Si", 0.6653, 0.2892, 0.593], ["O", 0.3538, 0.9479, 0.4314], ["O", 0.4848, 0.8103, 0.962], ["O", 0.6665, 0.9503, 0.954], ["O", 0.9029, 0.7364, 0.823], ["O", 0.6028, 0.3953, 0.7032], ["Ta", 0.544, 0.9465, 0.6376], ["Si", 0.8022, 0.8197, 0.8429], ["O", 0.9896, 0.9234, 0.4573], ["Ta", 0.2165, 0.9758, 0.6496], ["O", 0.6723, 0.3145, 0.6437], ["Ta", 0.0093, 0.906, 0.5766], ["O", 0.2709, 0.9173, 0.9553], ["O", 0.4311, 0.359, 0.433], ["O", 0.8755, 0.9524, 0.6867], ["O", 0.2296, 0.067, 0.8891], ["Si", 0.5738, 0.0171, 0.7344], ["O", 0.1783, 0.4016, 0.8455], ["O", 0.8825, 0.0565, 0.7587], ["O", 0.6194, 0.1699, 0.5727], ["O", 0.0005, 0.014, 0.8993], ["O", 0.7536, 0.516, 0.4802], ["O", 0.4496, 0.1556, 0.8613], ["O", 0.5725, 0.6319, 0.9026], ["O", 0.4024, 0.3747, 0.8136], ["O", 0.704, 0.1842, 0.9688], ["O", 0.0826, 0.7921, 0.5409], ["O", 0.4489, 0.8305, 0.8177], ["O", 0.5989, 0.629, 0.9832], ["O", 0.3385, 0.1746, 0.4574], ["O", 0.2354, 0.2034, 0.7878], ["Si", 0.5108, 0.3837, 0.9287], ["O", 0.4901, 0.4004, 0.8832], ["Si", 0.7748, 0.0387, 0.7896], ["O", 0.0666, 0.5776, 0.9846], ["O", 0.5882, 0.6099, 0.4282], ["Ta", 0.4672, 0.6432, 0.9422], ["O", 0.0707, 0.3747, 0.7727], ["O", 0.4324, 0.4807, 0.9517], ["O", 0.8116, 0.9479, 0.8229], ["O", 0.5042, 0.1009, 0.5103], ["O", 0.0672, 0.2363, 0.8843], ["O", 0.1086, 0.0323, 0.7554], ["O", 0.1604, 0.923, 0.6027], ["Si", 0.1751, 0.0726, 0.7947], ["O", 0.4845, 0.3413, 0.5134], ["Ta", 0.2299, 0.7882, 0.9277], ["O", 0.6775, 0.7539, 0.8357], ["O", 0.7501, 0.2466, 0.8809], ["Ta", 0.9638, 0.5226, 0.9388], ["O", 0.8169, 0.1599, 0.6707], ["O", 0.7051, 0.9956, 0.6326], ["O", 0.8995, 0.4922, 0.5746], ["O", 0.5093, 0.333, 0.6056], ["Ta", 0.7946, 0.3106, 0.9322], ["O", 0.5738, 0.7863, 0.6336], ["O", 0.5083, 0.9783, 0.5834], ["Si", 0.2669, 0.0495, 0.4527], ["O", 0.0003, 0.996, 0.534], ["O", 0.6719, 0.9742, 0.765], ["O", 0.0793, 0.793, 0.9595], ["O", 0.7552, 0.6199, 0.6312], ["O", 0.5256, 0.5707, 0.6343], ["O", 0.2795, 0.2975, 0.9061], ["O", 0.6163, 0.1562, 0.7237], ["Ta", 0.524, 0.7371, 0.857], ["Ta", 0.7154, 0.2627, 0.6981], ["Si", 0.5455, 0.9201, 0.9347], ["Ta", 0.5025, 0.2429, 0.4757], ["O", 0.8771, 0.4285, 0.9017], ["O", 0.1567, 0.0889, 0.4259], ["O", 0.5806, 0.1267, 0.4292], ["O", 0.3667, 0.9194, 0.6524], ["O", 0.9674, 0.5842, 0.4609], ["O", 0.5013, 0.5773, 0.8328], ["O", 0.4548, 0.029, 0.9338], ["O", 0.2739, 0.9744, 0.8038], ["O", 0.5698, 0.9498, 0.694], ["O", 0.5581, 0.8668, 0.8911], ["O", 0.8735, 0.3617, 0.4368], ["O", 0.8548, 0.352, 0.8177], ["O", 0.6322, 0.3717, 0.8249], ["O", 0.4716, 0.254, 0.9445], ["Si", 0.6259, 0.6629, 0.6178], ["Ta", 0.3717, 0.148, 0.9043], ["Si", 0.5042, 0.0995, 0.5571], ["O", 0.2203, 0.9969, 0.4939], ["Ta", 0.2291, 0.6578, 0.7531], ["Si", 0.3789, 0.9006, 0.7838], ["O", 0.1922, 0.7792, 0.4615]]}, "definitions": "The barrier for holes is the channel's valence edge less the insulator's, and that for electrons is the insulator's conduction edge less the channel's. By our own rule, the glass's valence edge passes over one filled level for every 20 anions, which in oxides usually puts it 0.2 to 0.7 eV under the highest, and with nitrogen can put it further. Its conduction edge passes over up to as many empty levels that are spread over fewer than ten atoms.", "run_times": ["r²SCAN and HSE06 on the channel's crystal in our DFT code (8 atoms): 46 s on 16 vCPUs (Intel Xeon).", "melt, quench and vibrations of the glass with PET-MAD, 6 runs (104 atoms): 1,718 to 2,191 s each on 4 vCPUs (AMD EPYC).", "r²SCAN relaxation of the glass in our DFT code, 6 runs (104 atoms): 182 to 539 s each on 16 vCPUs (AMD EPYC, Intel Xeon).", "levels of the glass in our DFT code, once with HSE06 and twice with dielectric-dependent PBE0, 6 runs (104 atoms): 229 to 577 s each on 16 vCPUs (AMD EPYC, Intel Xeon).", "melt and quench of the insulator on the channel with PET-MAD, 10 runs (230 atoms): 850 to 1,255 s each on 16 vCPUs (AMD EPYC, Intel Xeon).", "r²SCAN relaxation of the stack in our DFT code, 10 runs (230 atoms): 237 to 478 s each on 16 vCPUs (AMD EPYC, Intel Xeon)."]}